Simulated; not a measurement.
{"formula": "Hf2C", "space_group": "P-3m1", "property": "orbital make-up of the electronic states", "method": {"name": "r²SCAN, with Löwdin's projections of the states", "program": "our DFT code", "known_error": "In our tests on 61 crystals, our DFT code and VASP agreed within 0.05 eV on a centre and 1 point on a share nine times in ten, but another choice of orbitals often changes a share by 10 to 60% of itself, and typically moves a centre by 0.1 eV, or by 0.3 for an early metal's d and 0.7 for a metal's p."}, "notes": ["Our DFT code projects the states on free atoms' orbitals, made orthogonal by Löwdin's method, and our own script averages over energy, so counts and shares are approximate.", "A shell's centre is the mean energy of the middle 80% of its filled states, over all its element's atoms, and its marks are the means around their 10% and 90% points. Its count includes its share of the bonds, so a formally empty shell has one too.", "Energies are from the Fermi level, and states are counted down to −17 eV. A shell may have gaps between its marks, so its centre is a mean and needn't be a level. Weight in a distant band can pull a mark far out, and the centre too.", "Densities of states are of both spins, and are converged to about 5%, except beside narrow peaks and in dips. Those at the Fermi level are averaged over about 0.1 eV, so beside a steep edge they take in its tail.", "The rest of the states lies in shells that aren't named, such as most elements' outer s, or in no orbital, as between the atoms. Most metals' empty p shells aren't projected on, so their neighbours' counts and shares take in part of that weight.", "These states are calculated without spin–orbit coupling, which would split Hf 5d."], "structure": {"cell": {"a": 3.28, "c": 5.302}, "sites": [["Hf", "2d", "1/3", "2/3", 0.2374], ["C", "1a", 0, 0, 0]], "relaxed_in": "r²SCAN", "starting_structure": "a calculated one, made by putting other elements into a structure from the Materials Project or the Crystallography Open Database and relaxing it with the learned potential PET-OMat"}, "values": {"filled_shells": {"Hf 5d": {"electrons_per_atom": 2.9, "centre_eV": -2.3, "lower_mark_eV": null, "upper_mark_eV": -0.4}, "C 2p": {"electrons_per_atom": 3.3, "centre_eV": -3.44, "lower_mark_eV": -5.1, "upper_mark_eV": -1.9}}, "states_at_the_fermi_level_per_eV_per_atom": 0.57, "mean_states_per_eV_per_atom_in_ranges_from_the_fermi_level": {"−1.5 to 0 eV": 0.7, "−0.3 to 0 eV": 0.51, "0 to 0.3 eV": 0.78, "0 to 1.5 eV": 0.44}, "shares_at_the_fermi_level_percent": {"Hf 5d": 79, "C 2p": 8, "the rest": 13}, "states_at_the_fermi_level_per_eV_per_atom_of_its_element": {"Hf 5d": 0.68, "C 2p": 0.14}}, "ground_state": {"method": "r²SCAN", "program": "our DFT code", "energy_above_hull_meV_per_atom": 47, "magnetic_order": "none"}, "notes_on_the_results": {"notes": ["Part of Hf 5d lies far down, among the s bands, which pull its lower mark down to −7.3 eV, so that isn't given as a value.", "Within 1.5 eV of the Fermi level the density of states, per eV and atom and averaged over about 0.1 eV, is highest (1.12) at −0.85 eV. It stays above half of that from −1.08 to −0.33 eV. Within 1.5 eV of the Fermi level it is lowest (0.17) at +1.20 eV.", "The remaining notes are on the crystal's structure and ground state.", "Another structure of this formula, one built by analogy with a form of Ti₂C, in space group Fd-3m, lies 39 meV per atom below the crystal."]}, "run_times": {"this_property": ["Our DFT code, r²SCAN single point with density of states (3 atoms, 1,008 k-points, 6,877-point k-mesh for the density of states): 18 s on 4 vCPUs (AMD EPYC)."]}}